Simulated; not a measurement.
{"formula": "La2Co3NiP4", "space_group": "P-4m2", "property": "surface energy and work function", "of": {"face": "(1 0 1)", "terminations": ["half a plane of La, with NiP at 0.91 Å beneath it as cut", "half a plane of La, with CoP at 0.91 Å beneath it as cut"]}, "method": {"name": "r²SCAN on a slab", "program": "dft", "known_error": "In our r²SCAN tests on four faces of Fe and Ni, work functions were 0.25 to 1.0 eV too low, and Fe's mean surface energy matched measurement; other magnets' are untested."}, "notes": ["The slab was started in the crystal's magnetic order, and no other was tried at the face.", "The surface stress is rough: in our test on one face of a metal, it went from 0.8 to 1.9 N/m with the mesh and the thickness.", "The moments are sizes, for each element's outermost atoms, however deep those lie. Each is within a sphere whose radius is about 0.4 of its atom's shortest bond, so a change in that bond at the face changes the value by that alone.", "The cut leaves half of one plane on each side, and a face that ends in a whole plane can have very different values.", "The cut breaks 17.1 La–Co (3.11 to 3.13 Å), 14.7 La–P (3.04 to 3.07 Å), 7.3 Co–P (2.25 to 2.37 Å), 7.3 La–Ni (3.11 Å), 4.9 Co–Ni (2.86 Å) and 2.4 Ni–P (2.37 Å) bonds per nm², for the two new faces together.", "The slab's two sides differ, so its energy and stress are their means, and any pair of numbers is in the order of the terminations.", "The slab is bare and stoichiometric. A learned potential (PET-OMat) chose its cut and starting positions, from which r²SCAN relaxed it, with its middle held. A reconstruction may have been missed, and no other thickness was tried.", "The remaining notes are on the crystal's structure and ground state.", "r²SCAN puts the magnetic metals Cr, Fe and Co too low in energy beside many of their compounds, so one that has been made can seem unstable, most of all where that element is among its competing phases.", "r²SCAN can give a metal moments that are too large, or that the real one lacks, and can choose the wrong order."], "values": {"mean_surface_energy_J_per_m2": 1.37, "work_function_eV": [2.7, 2.66], "mean_tensile_surface_stress_averaged_over_directions_N_per_m": 1.7, "outer_atoms_move_out_from_slab_middle_A": [{"La": -0.16}, {"La": -0.16}], "moment_within_spheres_of_topmost_atoms_μB": [{"Ni": 0.18, "Co": 1.36}, {"Ni": 0.36, "Co": 1.55}], "their_moment_within_spheres_in_the_crystal_μB": [{"Ni": 0.34, "Co": 0.06}, {"Ni": 0.34, "Co": 1.34}]}, "structure": {"cell": {"a": 4.047, "c": 9.265}, "sites": [["La", "2g", 0, 0.5, 0.2547], ["Co", "1a", 0, 0, 0], ["Co", "2g", 0, 0.5, 0.6071], ["Ni", "1b", 0.5, 0.5, 0], ["P", "1c", 0.5, 0.5, 0.5], ["P", "1d", 0, 0, 0.5], ["P", "2g", 0, 0.5, 0.8666]], "relaxed_in": "r²SCAN", "starting_structure": "a calculated one from the Alexandria database", "slab": {"atoms": 60, "thickness_A": 11.1, "surface_cell": {"a": 4.05, "b": 20.22, "gamma": 90.0}}}, "ground_state": {"method": "r²SCAN", "program": "dft", "energy_above_hull_meV_per_atom": 44, "magnetic_order": "antiferromagnetic"}, "notes_on_the_results": {"notes": ["Another cut of this face gives 1.54 J/m², as the mean of its two sides.", "Another cut of this face gives 1.46 J/m², as the mean of its two sides."]}, "run_times": {"this_property": ["The learned potential PET-OMat, first guess at the structure, which DFT may not use (20 atoms): 12 s on 4 vCPUs (AMD EPYC).", "The learned potential PET-OMat, screening and relaxations of candidate slabs, 5 runs: from 31 s (at most 96 atoms, 1 face) to 1.9 min (at most 126 atoms, 6 faces) on 16 vCPUs, summing to 5.1 min.", "r²SCAN relaxation in a fixed cell, 7 runs (spin-polarised, cell with vacuum): from 53 s (20 atoms, 81 k-points, 5 steps) to 11 min (60 atoms, 18 k-points, 6 steps) on 16 vCPUs, summing to 43 min.", "r²SCAN single point, 11 runs (spin-polarised): from 37 s (20 atoms, 784 k-points) to 15 min (60 atoms, 42 k-points, cell with vacuum) on 16 vCPUs, summing to 51 min.", "Together these used 26 vCPU-hours.", "These runs were for 7 cuts of its faces together."]}}